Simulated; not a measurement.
{"formula": "Cu2ZrTe3", "space_group": "C2/m", "property": "point defect", "of": {"defect": "Te vacancy", "site": ["Te", "4i", 0.4154, 0, 0.6372]}, "method": {"name": "HSE06 supercell at one k-point, with the atoms held where r²SCAN+rVV10 left them after a search in PBEsol, and corrected for its size", "program": "VASP 6.6.1, with our DFT code for the band gap and the permittivities, our DFT code for the step to the valence-band top, and pydefect 0.10.1 for the correction", "known_error": "Seven anion vacancies' levels were 0.5 eV from measured ones on average; those tests had no host whose gap r²SCAN closes. Any check of this hybrid's levels against measurement, here or in the notes, used r²SCAN's step from the supercell's highest filled level to the valence-band top. None was repeated with the hybrid's own step, which is used here. That step is calculated in our DFT code, and is taken to be the same in VASP."}, "notes": ["The remaining notes are on the crystal's structure and ground state.", "r²SCAN+rVV10 puts Cu's and Ag's filled d levels too high, so such a compound's gap is typically 0.6 to 1.1 eV too narrow, and can close."], "caution": "Some of these results are doubtful; see the notes after them.", "values": {"host_band_gap_eV": 0.3, "stable_charges": [2, 1, 0], "further_charges_may_be_stable": true, "transition_levels": [{"charges": "+2/+1", "above_valence_band_eV": 0.02, "below_conduction_band_eV": 0.28}, {"charges": "+1/0", "above_valence_band_eV": null, "below_conduction_band_eV": null}]}, "structure": {"cell": {"a": 20.375, "b": 4.062, "c": 7.289, "beta": 98.83}, "sites": [["Cu", "4i", 0.0487, 0, 0.1482], ["Cu", "4i", 0.2857, 0, 0.576], ["Zr", "4i", 0.3539, 0, 0.9493], ["Te", "4i", 0.079, 0, 0.8171], ["Te", "4i", 0.2499, 0, 0.2204], ["Te", "4i", 0.4154, 0, 0.6372]], "relaxed_in": "r²SCAN+rVV10", "starting_structure": "a calculated one from the Materials Project"}, "ground_state": {"method": "r²SCAN+rVV10", "program": "our DFT code", "energy_above_hull_meV_per_atom": 0, "magnetic_order": "none"}, "notes_on_the_results": {"notes": ["Charges from +2 to −4 were calculated, in a supercell of 48 atoms whose images lie 10.9 Å apart. There, at one mean-value k-point, away from Γ, VASP relaxed 19 defect structures with PBEsol, and then, with r²SCAN+rVV10, the best at each charge that the defect held. A relaxation stops, often at its first step in the second functional, once it is predicted to gain under 4 meV more in the first or 8 meV in the second, and that gain is counted. One that runs out of steps may have up to 50 meV left. The size correction (after Kumagai and Oba) uses a static permittivity of 11 to 21 by axis, from our DFT code's perturbation theory with r²SCAN. That functional gives this crystal next to no gap, so the permittivity is a rough one, from a coarse k-mesh that avoids the points of high symmetry, and with the response to a field in HSE06. Of three sites it is on the one that is lowest at a charge of +2, by 0.62 and 0.98 eV in PBEsol. Its other charges were started only there, and on another site its levels may differ.", "VASP then ran HSE06 on five of the defect's structures and on the perfect cell, with the atoms held. Those are the states that were stable in r²SCAN or might become so, and the hybrid hasn't tested any other charge. The valence-band top is the perfect cell's highest level, moved by HSE06's own step from its k-point to the true top, and the gap of 0.3 eV is HSE06's by our DFT code. Spin–orbit coupling is left out, and may narrow that gap by up to a few tenths of an eV. The step from the perfect cell's highest filled level to the valence-band top is 0.50 eV, by two HSE06 runs in our DFT code on r²SCAN+rVV10's structures: the perfect supercell at its one k-point, and the crystal's own cell on a k-mesh. Having only one k-point shifts that level, usually downwards through the exact exchange, and counting the step from it cancels that error.", "As the Fermi level rises through the gap, the defect's charge goes from +2 to +1, then 0. (+2/+1) lies 0.02 eV above the valence-band top and 0.28 eV below the conduction-band bottom. (+1/0) isn't settled: at a charge of 0, a further electron may well be held like the one before it, but this method can't show by how much. It isn't known whether the defect can turn negative.", "Counting from the valence-band top, the study from r²SCAN+rVV10's energies, in the same gap, has (+2/+1) at 0.15 eV; (+1/0) not settled.", "At a charge of +2, its 3 nearest Cu (at first 2.60 Å away) move about 0.55 Å outwards, and its nearest Zr (at first 2.76 Å away) moves about 0.45 Å outwards. At a charge of +1, with one unpaired electron and 82% of the atoms' spin on one Zr, its 3 nearest Cu (at first 2.60 Å away) move about 0.5 Å outwards, and its nearest Zr (at first 2.76 Å away) moves about 0.2 Å outwards.", "That near the valence-band top, and at so high a charge, (+2/+1) may not lie in the gap at all, given the error of the correction for the cell's size.", "These further numbers aren't settled. By HSE06's own states, at +2, +1, 0 and −1, (+1/0) lies 0.11 eV inside the conduction band."]}, "run_times": {"this_property": ["Our DFT code, r²SCAN single point (12 atoms, 36 k-points): 10 s on 4 vCPUs (AMD EPYC).", "Our DFT code, r²SCAN single point (12 atoms, 360 k-points): 16 s on 16 vCPUs (AMD EPYC).", "Our DFT code, r²SCAN single point with band energies, 3 runs (12 atoms, 160 k-points): from 10 s (bands at 21 k-points) to 22 s (bands at 233 k-points) on 16 vCPUs (AMD EPYC), summing to 43 s.", "Our DFT code, r²SCAN single point with band energies (12 atoms, 80 k-points, bands at 4 k-points): 20 s on 4 vCPUs (AMD EPYC).", "Our DFT code, HSE06 single point with band energies, 4 runs (12 atoms, 64 k-points): from 6.2 min (bands at 3 k-points) to 8.2 min (bands at 11 k-points) on 16 vCPUs (AMD EPYC), summing to 30 min.", "Our DFT code, HSE06 single point (12 atoms, 64 k-points): 3.6 min on 16 vCPUs (AMD EPYC).", "Our DFT code, r²SCAN DFPT permittivity and Born charges with their ground state, stopped by an error (12 atoms, 36 k-points): 4.5 min on 16 vCPUs (AMD EPYC).", "Our DFT code, HSE06 DFPT permittivity and Born charges with their ground state (12 atoms, 36 k-points): 46 min on 32 vCPUs (AMD EPYC).", "Our DFT code, r²SCAN DFPT Γ-point phonons with their ground state (12 atoms, 36 k-points): 19 min on 16 vCPUs (AMD EPYC).", "pydefect, finite-size charge corrections, 24 runs: 2 to 3 s each on 4 vCPUs (AMD EPYC), summing to 52 s.", "Our DFT code, HSE06 single point of the perfect supercell for the step to the valence-band top (48 atoms, 1 k-point): 51 s on 16 vCPUs (Intel Xeon).", "Our DFT code, HSE06 single point with band edges for the step to the valence-band top (12 atoms, 84 k-points): 87 s on 16 vCPUs (Intel Xeon).", "Its runs, timed or not, include those on the perfect crystal, and the semilocal search for the defect's structures."]}}